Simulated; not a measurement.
{"formula": "CaF2", "space_group": "Fm-3m", "property": "the thermal expansion, the Grüneisen parameter, and the volume and bulk modulus when warm", "method": {"name": "quasi-harmonic phonons, starting from the crystal as relaxed in r²SCAN", "program": "The DFT code; the learned potential PET-OMAD; the learned potential PET-MAD; the learned potential PET-OMat", "settings": {"functional": "r2SCAN", "axes": false}, "run_in": "r²SCAN", "by_quantity": ["bulk modulus: r²SCAN, Reuss's bound at 300 K", "Grüneisen parameter, linear thermal expansion: r²SCAN, quasi-harmonic to first order, at 300 K", "heat capacity: r²SCAN, quasi-harmonic to first order, at constant pressure, with the electrons' part, if any, at 300 K"], "in_general": "Phonons at a few wavevectors are calculated with the crystal pulled and pushed, after relaxing it in the chosen functional. Grüneisen's relation gives the expansion, at the volume of 0 K. Further anharmonicity and magnetic disorder are left out. For 50 simple crystals at 300 K, PBEsol and r²SCAN were typically 5–10% off measurement, and one time in ten a quarter off (Adachi, 2009; Corruccini and Gniewek, 1961; others). The DFT code gives the forces and stresses. Our own scripts take the compliance and the phonons by finite differences, and sum over the modes. Learned potentials, on structures that they relaxed, usually guide the choice of wavevectors and swelling.", "caveats": ["Learned potentials only chose its wavevectors and screened its stability.", "Here the full approximation takes each frequency as a straight line in the strain. In our test on seven cubic crystals, a fifth to a third of its rise over the first-order value came from that simplification.", "This first-order formula was chosen here over the full quasi-harmonic one because it matched measured expansions better, and this crystal may have been among those compared."]}, "caution": "Some of these results are doubtful; see the notes after them.", "structure": {"cell": {"a": 5.439}, "sites": [["Ca", "4a", 0, 0, 0], ["F", "8c", 0.25, 0.25, 0.25]], "relaxed_in": "r²SCAN", "starting_structure": "a measured one from the Crystallography Open Database"}, "values": {"mean_linear_thermal_expansion_at_300_K_by_r²SCAN_in_10⁻⁶/K": 18.4, "mean_linear_thermal_expansion_from_300_to_1000_K_by_r²SCAN_in_10⁻⁶/K": null, "mean_Grüneisen_parameter_at_300_K_by_r²SCAN": 1.77, "thermal_pressure_coefficient_at_300_K_by_r²SCAN_in_MPa/K": 4.75, "Reuss_bulk_modulus_at_300_K_by_r²SCAN_in_GPa": "82.6 (and 89.6 at 0 K without vibrations)", "heat_capacity_at_constant_pressure_at_300_K_by_r²SCAN_in_J/(K·mol_of_atoms)": 22.5, "volume_at_300_K_with_vibrations_by_r²SCAN_in_Å³_per_atom": "13.69 (and 13.41 without them)", "mean_linear_thermal_expansion_at_300_K_in_the_full_quasi-harmonic_approximation_by_r²SCAN_in_10⁻⁶/K": 20.3, "share_of_the_positive_part_of_the_expansion_at_300_K_that_modes_with_a_negative_Grüneisen_parameter_cancel_by_r²SCAN_in_%": 0}, "notes_on_the_results": {"notes": ["Thermal expansion, quasi-harmonic to first order, in the DFT code with r²SCAN. The phonons are frozen waves at 5 special wavevectors, in supercells of up to 12 atoms, with the crystal pulled and pushed by up to 0.8%. The wavevectors were chosen by the learned potentials PET-OMAD and PET-MAD, which give 20.1 and 12.0 × 10⁻⁶/K for the mean coefficient, on structures that the potentials relaxed and DFT didn't. In our tests such a set typically missed a denser one's mean coefficient by 1%, and one time in ten by 4%.", "At 300 K the mean linear coefficient is 18.4 × 10⁻⁶/K. The mean coefficient is 8.4 at 100 K, 15.9 at 200 K, 19.4 at 400 K, 19.9 at 500 K and 20.4 at 700 K. By 1000 K its mean length has changed by over 1.7%, beyond which this first-order theory isn't trusted. At face value, and if the crystal stays solid, it gives 20.6 at 1000 K, 20.7 at 1300 K and an average of 20.1 from 300 to 1000 K, which isn't counted as a result. The modes and the stiffness are kept as at 0 K, so a real crystal's coefficient usually rises further when hot.", "At 300 K the coefficient is the mean Grüneisen parameter, 1.77, times the heat capacity, 2.68 J/(K cm³), over three times the bulk modulus, 85.9 GPa by Reuss's bound, all at the volume that zero-point motion gives at 0 K. The first two multiply to the thermal pressure coefficient, by which the pressure rises at fixed volume: 4.75 MPa/K. The full quasi-harmonic approximation, which lets the crystal soften as it swells, gives 20.3 × 10⁻⁶/K, and in insulators tends to overshoot. Here the full approximation takes each frequency as a straight line in the strain. In our test on seven cubic crystals, a fifth to a third of its rise over the first-order value came from that simplification.", "The lowest third of the modes, at 163 cm⁻¹ on average and with 57% of their kinetic energy on F, have a Grüneisen parameter of 1.77, and add 6.6 × 10⁻⁶/K to the mean coefficient. For the middle third (255 cm⁻¹, 54% on F) those are 2.01 and 7.0, and for the highest (347 cm⁻¹, 89% on F) 1.52 and 4.8. In our test, a finer set of wavevectors typically moved such a parameter by under 0.1, but by up to 0.4, and a frequency by up to 6%. No mode at these wavevectors has a negative Grüneisen parameter.", "Zero-point motion changes the static crystal's volume by +1.11%, and warming to 300 K by a further +1.00%, which makes 13.69 Å³ per atom. That takes the bulk modulus from the static crystal's 89.6 GPa to 82.6. The heat capacity at 300 K is 21.9 J/(K·mol of atoms) at constant volume, and 22.5 at constant pressure.", "The calculated modes' frequencies follow, in cm⁻¹ at the volume of 0 K, with each one's Grüneisen parameter under an even pressure in brackets. At q = (1/4, 1/4, 1/4), which stands for 12.5% of the zone: 2 × 99 (0.57), 163 (2.02), 2 × 259 (2.56), 2 × 309 (1.69), 312 (1.49), 433 (1.07). At q = (1/2, 0, 0), which stands for 12.5% of the zone: 2 × 99 (1.66), 205 (1.24), 2 × 239 (2.48), 255 (1.89), 2 × 328 (1.68), 444 (1.13). At q = (3/4, 1/4, 1/4), which stands for 37.5% of the zone: 157 (1.23), 185 (1.27), 191 (2.72), 227 (2.32), 235 (2.55), 285 (1.40), 318 (1.88), 327 (1.41), 387 (1.21). At q = (1/2, 1/2, 0), which stands for 25.0% of the zone: 139 (2.33), 150 (0.82), 236 (1.92), 244 (1.94), 263 (1.88), 265 (2.03), 289 (2.30), 336 (1.23), 391 (1.19). At W, which stands for 12.5% of the zone: 156 (3.37), 164 (3.25), 198 (1.58), 2 × 258 (0.84), 2 × 273 (2.35), 349 (1.56), 374 (1.29). Here q is in the reciprocal axes of the conventional cell.", "In DFT the crystal is stable at the wavevectors that were calculated, near the volume that zero-point motion gives it, and hasn't been tested elsewhere. It is stable throughout the zone in the learned potentials PET-OMAD, PET-MAD and PET-OMat, on structures that the potentials relaxed and DFT didn't. Left out are defects, melting and other changes of phase, and any anharmonicity beyond the modes' shift with strain."], "on_the_method": {"caveats": ["The wavevectors were chosen by the learned potentials PET-OMAD and PET-MAD, which give 20.1 and 12.0 × 10⁻⁶/K for the mean coefficient, on structures that the potentials relaxed and DFT didn't. In our tests such a set typically missed a denser one's mean coefficient by 1%, and one time in ten by 4%.", "For the middle third (255 cm⁻¹, 54% on F) those are 2.01 and 7.0, and for the highest (347 cm⁻¹, 89% on F) 1.52 and 4.8. In our test, a finer set of wavevectors typically moved such a parameter by under 0.1, but by up to 0.4, and a frequency by up to 6%."]}}, "run_times": {"this_calculation": ["The learned potential PET-OMAD, relaxation, and quasi-harmonic phonons in supercells (3-atom unit cell): 33 s on 4 vCPUs (Intel Xeon).", "The learned potential PET-MAD, relaxation, and quasi-harmonic phonons in supercells (3-atom unit cell): 54 s on 4 vCPUs (Intel Xeon).", "The learned potential PET-OMat, relaxation, and quasi-harmonic phonons in supercells (3-atom unit cell): 33 s on 4 vCPUs (Intel Xeon).", "r²SCAN single point, 22 runs: from 1 s (3 atoms, 8×8×8 k-mesh) to 21 s (12 atoms, 72 k-points) on 4 vCPUs, summing to 4.7 min.", "r²SCAN single point, 2 runs (12 atoms, 60 k-points): 4 to 7 s each on 16 vCPUs (Intel Xeon).", "Together these used 30 vCPU-minutes."]}}